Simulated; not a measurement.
{"series": "Core levels of the products of the adsorption of WF6 on amorphous SiO₂", "what_changes": "how the surface is ended", "about": "These values are gathered from the members' own records, and the series may have further members that aren't given here. A pair of members is compared in the methods that have both. The methods disagree on it if two put it in opposite orders, each by more than any stated margin, and it's otherwise too close to tell if one is within that margin. Signs are counted likewise. A percentage is null where the mean size is within the margin. Agreement between methods doesn't show that they're right.", "quantities": [{"quantity": "W 4f7/2 binding energy from the clean face's vacuum level, in eV", "methods_and_checks": ["Plane-wave PAW DFT in VASP 6.6.1, as the difference of total energies with and without a core hole, corrected on a surface for the hole's periodic images. Each functional takes the same structure, which r²SCAN+rVV10 in our DFT code relaxed, mostly from a learned potential's proposal. Each element's binding energies are tied to one measured line, so the functionals' agreement on their size shows little, and it's their changes between members that test them. The runs have a frozen core, and on our test molecules r²SCAN's 2p shifts of Al, Si, P and S were on average 6 to 7% larger than all-electron PySCF's, by up to 0.6 eV, and some metals' were off by as large a share or more. A small shift whose initial- and final-state parts nearly cancel can be off by a larger one. A member with unlike atoms of an element gives the sort that its note names. Unless the quantity names an element, that atom can be of another element from one member to the next, as the one that binds comes first. Outside metals each face has its own zero, its vacuum level, so a change of binding energy between faces includes that of their potentials, and spectra wouldn't show it as it stands. Members can differ in their site and coverage, and their own records have the known errors."], "members": [{"member": "amorphous SiO₂ with 4.1 OH per nm²", "note": "4f7/2 of W in F5W, bonded to 5 F, and to O of the surface; its own record has a doubt; its sort is unchecked against measurements. Its energy was slow to settle, probably as electrons drifted into a level that the hole pulls down, so every functional's value may include some or all of that transfer. Its values, but for PBEsol's, are from a second start, which stops sooner, with less transfer of electrons, and where a transfer is real the first may be the better.", "HSE06": 44.75, "PBEsol": 43.48}, {"member": "dried amorphous SiO₂, with strained, exposed Si and 1.4 free OH per nm²", "note": "4f7/2 of W in F5W, bonded to 5 F, and to O of the surface; its own record has a doubt; its sort is unchecked against measurements. Its energy was slow to settle, probably as electrons drifted into a level that the hole pulls down, so every functional's value may include some or all of that transfer.", "r²SCAN": 43.89, "HSE06": 44.54, "PBEsol": 43.26}]}, {"quantity": "shift from free WF6's W bonded to 6 F, in eV", "methods_and_checks": ["Plane-wave PAW DFT in VASP 6.6.1, as the difference of total energies with and without a core hole, corrected on a surface for the hole's periodic images. Each functional takes the same structure, which r²SCAN+rVV10 in our DFT code relaxed, mostly from a learned potential's proposal. Each element's binding energies are tied to one measured line, so the functionals' agreement on their size shows little, and it's their changes between members that test them. The runs have a frozen core, and on our test molecules r²SCAN's 2p shifts of Al, Si, P and S were on average 6 to 7% larger than all-electron PySCF's, by up to 0.6 eV, and some metals' were off by as large a share or more. A small shift whose initial- and final-state parts nearly cancel can be off by a larger one. A member with unlike atoms of an element gives the sort that its note names. Unless the quantity names an element, that atom can be of another element from one member to the next, as the one that binds comes first. Outside metals each face has its own zero, its vacuum level, so a change of binding energy between faces includes that of their potentials, and spectra wouldn't show it as it stands. Members can differ in their site and coverage, and their own records have the known errors."], "members": [{"member": "amorphous SiO₂ with 4.1 OH per nm²", "note": "4f7/2 of W in F5W, bonded to 5 F, and to O of the surface; counted from free WF6's W bonded to 6 F; its own record has a doubt; its sort is unchecked against measurements. Its energy was slow to settle, probably as electrons drifted into a level that the hole pulls down, so every functional's value may include some or all of that transfer. Its values, but for PBEsol's, are from a second start, which stops sooner, with less transfer of electrons, and where a transfer is real the first may be the better.", "HSE06": -1.69, "PBEsol": -1.7}, {"member": "dried amorphous SiO₂, with strained, exposed Si and 1.4 free OH per nm²", "note": "4f7/2 of W in F5W, bonded to 5 F, and to O of the surface; counted from free WF6's W bonded to 6 F; its own record has a doubt; its sort is unchecked against measurements. Its energy was slow to settle, probably as electrons drifted into a level that the hole pulls down, so every functional's value may include some or all of that transfer.", "r²SCAN": -1.98, "HSE06": -1.91, "PBEsol": -1.92}]}, {"quantity": "F 1s binding energy from the clean face's vacuum level, in eV", "methods_and_checks": ["Plane-wave PAW DFT in VASP 6.6.1, as the difference of total energies with and without a core hole, corrected on a surface for the hole's periodic images. Each functional takes the same structure, which r²SCAN+rVV10 in our DFT code relaxed, mostly from a learned potential's proposal. Each element's binding energies are tied to one measured line, so the functionals' agreement on their size shows little, and it's their changes between members that test them. The runs have a frozen core, and on our test molecules r²SCAN's 2p shifts of Al, Si, P and S were on average 6 to 7% larger than all-electron PySCF's, by up to 0.6 eV, and some metals' were off by as large a share or more. A small shift whose initial- and final-state parts nearly cancel can be off by a larger one. A member with unlike atoms of an element gives the sort that its note names. Unless the quantity names an element, that atom can be of another element from one member to the next, as the one that binds comes first. Outside metals each face has its own zero, its vacuum level, so a change of binding energy between faces includes that of their potentials, and spectra wouldn't show it as it stands. Members can differ in their site and coverage, and their own records have the known errors."], "members": [{"member": "amorphous SiO₂ with 4.1 OH per nm²", "note": "1s of F, bonded to Si of the surface; its sort is unchecked against measurements", "r²SCAN": 692.53, "HSE06": 692.47, "PBEsol": 692.4}, {"member": "dried amorphous SiO₂, with strained, exposed Si and 1.4 free OH per nm²", "note": "1s of F, bonded to Si of the surface; its sort is unchecked against measurements", "r²SCAN": 692.64, "HSE06": 692.6, "PBEsol": 692.59}], "agreement": {"margin": 0.1, "all methods": {"on_each_member's_sign": {"agree": 2, "disagree": 0}, "on_each_pair's_order": {"agree": 1, "disagree": 0}}, "HSE06 against r²SCAN": {"on_each_member's_sign": {"agree": 2, "disagree": 0}, "on_each_pair's_order": {"agree": 1, "disagree": 0}, "mean_difference": -0.05, "mean_absolute_difference_as_percent_of_the_mean_size": 0.0, "mean_absolute_difference_in_changes_between_members_as_percent_of_their_mean_size": 18.2}, "PBEsol against r²SCAN": {"on_each_member's_sign": {"agree": 2, "disagree": 0}, "on_each_pair's_order": {"agree": 1, "disagree": 0}, "mean_difference": -0.09, "mean_absolute_difference_as_percent_of_the_mean_size": 0.0, "mean_absolute_difference_in_changes_between_members_as_percent_of_their_mean_size": 72.7}}}, {"quantity": "shift from free WF6's F bonded to W, in eV", "methods_and_checks": ["Plane-wave PAW DFT in VASP 6.6.1, as the difference of total energies with and without a core hole, corrected on a surface for the hole's periodic images. Each functional takes the same structure, which r²SCAN+rVV10 in our DFT code relaxed, mostly from a learned potential's proposal. Each element's binding energies are tied to one measured line, so the functionals' agreement on their size shows little, and it's their changes between members that test them. The runs have a frozen core, and on our test molecules r²SCAN's 2p shifts of Al, Si, P and S were on average 6 to 7% larger than all-electron PySCF's, by up to 0.6 eV, and some metals' were off by as large a share or more. A small shift whose initial- and final-state parts nearly cancel can be off by a larger one. A member with unlike atoms of an element gives the sort that its note names. Unless the quantity names an element, that atom can be of another element from one member to the next, as the one that binds comes first. Outside metals each face has its own zero, its vacuum level, so a change of binding energy between faces includes that of their potentials, and spectra wouldn't show it as it stands. Members can differ in their site and coverage, and their own records have the known errors."], "members": [{"member": "amorphous SiO₂ with 4.1 OH per nm²", "note": "1s of F, bonded to Si of the surface; counted from free WF6's F bonded to W; its sort is unchecked against measurements", "r²SCAN": -0.86, "HSE06": -0.98, "PBEsol": -0.94}, {"member": "dried amorphous SiO₂, with strained, exposed Si and 1.4 free OH per nm²", "note": "1s of F, bonded to Si of the surface; counted from free WF6's F bonded to W; its sort is unchecked against measurements", "r²SCAN": -0.75, "HSE06": -0.85, "PBEsol": -0.75}], "agreement": {"margin": 0.1, "all methods": {"on_each_member's_sign": {"agree": 2, "disagree": 0}, "on_each_pair's_order": {"agree": 1, "disagree": 0}}, "HSE06 against r²SCAN": {"on_each_member's_sign": {"agree": 2, "disagree": 0}, "on_each_pair's_order": {"agree": 1, "disagree": 0}, "mean_difference": -0.11, "mean_absolute_difference_as_percent_of_the_mean_size": 13.7, "mean_absolute_difference_in_changes_between_members_as_percent_of_their_mean_size": 18.2}, "PBEsol against r²SCAN": {"on_each_member's_sign": {"agree": 2, "disagree": 0}, "on_each_pair's_order": {"agree": 1, "disagree": 0}, "mean_difference": -0.04, "mean_absolute_difference_as_percent_of_the_mean_size": 5.0, "mean_absolute_difference_in_changes_between_members_as_percent_of_their_mean_size": 72.7}}}, {"quantity": "shift from the substrate's own line, of a surface atom that the species has changed, in eV", "methods_and_checks": ["Plane-wave PAW DFT in VASP 6.6.1, as the difference of total energies with and without a core hole, corrected on a surface for the hole's periodic images. Each functional takes the same structure, which r²SCAN+rVV10 in our DFT code relaxed, mostly from a learned potential's proposal. Each element's binding energies are tied to one measured line, so the functionals' agreement on their size shows little, and it's their changes between members that test them. The runs have a frozen core, and on our test molecules r²SCAN's 2p shifts of Al, Si, P and S were on average 6 to 7% larger than all-electron PySCF's, by up to 0.6 eV, and some metals' were off by as large a share or more. A small shift whose initial- and final-state parts nearly cancel can be off by a larger one. A member with unlike atoms of an element gives the sort that its note names. Unless the quantity names an element, that atom can be of another element from one member to the next, as the one that binds comes first. Outside metals each face has its own zero, its vacuum level, so a change of binding energy between faces includes that of their potentials, and spectra wouldn't show it as it stands. Members can differ in their site and coverage, and their own records have the known errors."], "members": [{"member": "amorphous SiO₂ with 4.1 OH per nm²", "note": "2p3/2 of surface Si bonded to 3 O, and to F of the species; its sort is unchecked against measurements", "r²SCAN": 0.35, "HSE06": 0.36, "PBEsol": 0.34}, {"member": "dried amorphous SiO₂, with strained, exposed Si and 1.4 free OH per nm²", "note": "2p3/2 of surface Si bonded to 3 O, and to F of the species; its sort is unchecked against measurements", "r²SCAN": 0.48, "HSE06": 0.5, "PBEsol": 0.46}], "agreement": {"margin": 0.1, "all methods": {"on_each_member's_sign": {"agree": 2, "disagree": 0}, "on_each_pair's_order": {"agree": 1, "disagree": 0}}, "HSE06 against r²SCAN": {"on_each_member's_sign": {"agree": 2, "disagree": 0}, "on_each_pair's_order": {"agree": 1, "disagree": 0}, "mean_difference": 0.015, "mean_absolute_difference_as_percent_of_the_mean_size": 3.6, "mean_absolute_difference_in_changes_between_members_as_percent_of_their_mean_size": 7.7}, "PBEsol against r²SCAN": {"on_each_member's_sign": {"agree": 2, "disagree": 0}, "on_each_pair's_order": {"agree": 1, "disagree": 0}, "mean_difference": -0.015, "mean_absolute_difference_as_percent_of_the_mean_size": 3.6, "mean_absolute_difference_in_changes_between_members_as_percent_of_their_mean_size": 7.7}}}]}